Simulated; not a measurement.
{"step": "HCOOH* → HCOO* + H*", "covered_by": "C6H6*, 2 in the cell, or 1.2 a nm²", "abbreviations": {"C6H6": "benzene, C6H6"}, "face": "Mo(321)", "about": "Part of a network of reactions for the thermal atomic layer deposition of Mo on itself. The slab was cut from the crystal at rev-vdW-DF2's lattice (a = 3.149 Å), and is 8.2 Å thick, with its lowest 45% of atoms held. It has narrow (110) terraces, between close-packed steps. In rev-vdW-DF2's tests of this slab with Cl, CO and an adatom, a finer k-mesh than the energies' moved an energy of adsorption by up to 0.02 eV (0.9%), a wider cell (where the site was the same) by 0.010 eV (0.5%), and more held layers by 0.007 eV (0.4%), where the percentages are of those energies' mean size.", "method": "Plane-wave PAW DFT in our DFT code. rev-vdW-DF2 made the structures and vibrations, from starts that learned potentials proposed, and r²SCAN+rVV10, optB88-vdW and RPBE are single points on those structures. optB88-vdW is close kin to rev-vdW-DF2, so their agreement shows little. RPBE has no dispersion, so it binds large fragments too weakly, to the slab and to each other. A star marks what is adsorbed. Energies are electronic, with no zero-point energy unless they say so. PET-MAD ran with D3 dispersion. The slab is Mo99, with its lowest 45 atoms held, in a cell of 1.67 nm² by 25 Å, with a dipole correction. Its k-mesh is 2×2 shifted for structures and 2×2 shifted for energies, which are extrapolated from a Gaussian smearing of 0.2 eV. Each energy had a search for lower electronic states. rev-vdW-DF2's also tested for a magnet, and the other methods have spin only where it found one. In a bond or a structure the slab's atoms are marked (s) and the layer's (l), and z is from the slab's highest atom under the layer alone. Atoms count as bonded within 1.22 times the sum of their covalent radii plus 0.1 Å, and hollows of different stacking aren't told apart. Wavenumbers are with the slab held still, so by the reduced mass the stretch of a bond to one of its atoms is too low, by up to about half where that atom is much the lighter. The layer is held still too, so the stretch of a heavy atom's bond to one of its light atoms can be several times too low. The layer's copies are spectators, and whatever the equation names is added to them. Every structure has that same count, which stay whole on the slab but are arranged anew, and its energy is taken against the layer alone, as its own search arranged it, which needn't be the lowest way. What is added can squeeze the spectators into the rest of a small cell, which can cost more than on a wide face at this coverage. Only a metal atom that is added, bare or in a complex, may bond to spectators, and not if one of its ligands is their like. Any other bond to one counts as another species, and so as another step. Whether such a layer would form, or last at a process's temperature, isn't tested here. Each reactant and product is at its lowest found, in a cell of its own with the whole layer.", "the_layer_alone_in_rev-vdW-DF2": {"copies_by_their_bonds": {"C to 1 Mo (×2); C to 2 Mo (×4)": 2}}, "search": "The learned potential PET-MAD began 18 scans and 40 guesses with the bonds half made, tried tops in 64 further arrangements of the spectators, and refined the lowest. DFT tried 3 of its lowest paths, and a lower one may exist. Moves between sites, of the spectators too, are taken to be faster than the step.", "known_errors": ["Against 15 barriers of small molecules on Ru, Rh, Ir and NiAl, derived from measurements (three are those of functionals that match molecular beams, one of them RPBE), the mean absolute error was 0.41 eV (46% of the mean size) in rev-vdW-DF2, 0.50 (55%) in r²SCAN+rVV10, 0.35 (39%) in optB88-vdW and 0.16 (18%) in RPBE. On average rev-vdW-DF2 put the 7 from the gas 0.56 eV (77%) too low, the 5 splittings on the surface 0.29 eV (31%) too low and the 3 recombinations 0.28 eV (22%) too high. In rev-vdW-DF2, 29 differences between them of over 0.2 eV (0.87 on average) were 58% off, and 86% had the right sign. So rev-vdW-DF2 missed our pass mark (0.2 eV and 25%, with differences under 50% off and 85% right in sign). RPBE met it. Trends between faces are barely tested. No measured case had a halogen, a precursor or a large ligand, or was on Mo or a silicide.", "That check is of clean faces. Among spectators only two values were checked, water's binding among O on Ru and CO's barrier to burning among O on Rh (with 0.44 of a layer, against the measured 0.5), and the mean absolute error was 0.18 eV (20% of the mean size) in rev-vdW-DF2, 0.33 (37%) in r²SCAN+rVV10, 0.18 (21%) in optB88-vdW and 0.27 (30%) in RPBE. These are too few for a pass.", "A lower arrangement may exist. A fragment that is no step's reactant has seldom had such a start.", "Of 161 random states and tops on covered faces, a search twice as long from another seed found one lower by over 0.1 eV for 29 (18%), by 1.12 eV at most, and only a higher one for 25. It found one for 1 of the 2 that had none.", "In 14 random cases with no spin in the narrower cells, VASP's r²SCAN+rVV10 gave the saddles' heights over their two ends within 0.008 eV of this program's on average (1.0% of their mean size), and 0.04 eV at worst."], "outcome": "The top is a saddle that was converged on DFT's forces, with a negative curvature along its mode. DFT relaxations from its two sides gave the structures before and after it. Those could stop at 0.05 eV/Å, so either may be a shelf and no true minimum.", "top_above_the_reactants_eV": {"covered": {"rev-vdW-DF2": 0.48, "r²SCAN+rVV10": 0.53, "optB88-vdW": 0.52, "RPBE": 0.92, "range": "0.44 eV, 72% of their mean size (0.05 eV without RPBE)"}, "clean": {"rev-vdW-DF2": 0.6, "r²SCAN+rVV10": 0.63, "optB88-vdW": 0.69, "RPBE": 1.07}}, "top_above_the_free_molecule_eV": {"covered": {"rev-vdW-DF2": -1.34, "r²SCAN+rVV10": -1.57, "optB88-vdW": -1.31, "RPBE": -0.16, "range": "1.41 eV, 129% of their mean size (0.26 eV without RPBE)", "signs": "agree"}, "clean": {"rev-vdW-DF2": -1.16, "r²SCAN+rVV10": -1.42, "optB88-vdW": -1.07, "RPBE": 0.0}}, "top_above_the_products_eV": {"covered": {"rev-vdW-DF2": 1.91, "r²SCAN+rVV10": 2.01, "optB88-vdW": 2.06, "RPBE": 2.3, "range": "0.39 eV, 19% of their mean size (0.15 eV without RPBE)"}, "clean": {"rev-vdW-DF2": 2.0, "r²SCAN+rVV10": 2.12, "optB88-vdW": 2.18, "RPBE": 2.55}}, "reaction_energy_eV": {"covered": {"rev-vdW-DF2": -1.43, "r²SCAN+rVV10": -1.48, "optB88-vdW": -1.54, "RPBE": -1.38, "range": "0.16 eV, 11% of their mean size (0.11 eV without RPBE)", "signs": "agree"}, "clean": {"rev-vdW-DF2": -1.4, "r²SCAN+rVV10": -1.49, "optB88-vdW": -1.49, "RPBE": -1.48}}, "rise_of_the_top_from_the_clean_face_eV": {"rev-vdW-DF2": -0.18, "r²SCAN+rVV10": -0.15, "optB88-vdW": -0.24, "RPBE": -0.16, "range": "0.09 eV, 49% of their mean size (0.09 eV without RPBE)", "signs": "agree"}, "rates": {"about": "By transition-state theory, at kT/h over the highest in free energy of the top and the two sides, with no tunnelling, diffusion or count of equivalent paths. Where two fragments meet, a constant is per site, and is to be multiplied by both coverages. The adsorbate's atoms vibrate harmonically on a rigid slab, with imaginary modes and those under 50 cm⁻¹ raised to that, which understates the entropy of what is loosely bound. They leave out the layer's own vibrations and the entropy of its arrangements.", "°C": [200, 300, 400], "forward": {"rev-vdW-DF2_zero_point_change_to_the_top_eV": -0.18, "rev-vdW-DF2_prefactor_over_the_top_at_300_°C_per_s": "1.9e+12", "log10_rate_constant_per_s": {"rev-vdW-DF2": [9.1, 9.7, 10.1], "r²SCAN+rVV10": [8.6, 9.2, 9.7], "optB88-vdW": [8.6, 9.3, 9.8], "RPBE": [4.4, 5.8, 6.8], "range": [4.7, 3.9, 3.3], "range_without_RPBE": [0.5, 0.5, 0.4]}}, "backward": {"rev-vdW-DF2_zero_point_change_to_the_top_eV": -0.1, "rev-vdW-DF2_prefactor_over_the_top_at_300_°C_per_s": "1.2e+12", "log10_rate_constant_per_s": {"rev-vdW-DF2": [-7.2, -3.8, -1.4], "r²SCAN+rVV10": [-8.3, -4.7, -2.2], "optB88-vdW": [-8.9, -5.2, -2.6], "RPBE": [-11.4, -7.3, -4.4], "range": [4.2, 3.5, 3.0], "range_without_RPBE": [1.7, 1.4, 1.2]}}, "from_the_gas": {"about": "Of an ideal gas that is trapped at every collision, and then either leaves or takes this step, on 15 sites a nm². It assumes a free way to where the path begins, which may be a ready hole in the layer, so the real chance may be orders of magnitude lower.", "collisions_per_site_and_s_at_10_Pa": [12000.0, 11000.0, 10000.0], "log10_chance_per_collision_if_the_way_in_is_free": {"rev-vdW-DF2": [0.0, 0.0, 0.0], "r²SCAN+rVV10": [0.0, 0.0, 0.0], "optB88-vdW": [0.0, 0.0, 0.0], "RPBE": [-1.7, -2.2, -2.5], "range": [1.7, 2.2, 2.5], "range_without_RPBE": [0.0, 0.0, 0.0]}}}, "in_rev-vdW-DF2": {"apart": {"HCOOH*": "O to 1 Mo (×2); C to 2 Mo", "H*": "H to 2 Mo", "HCOO*": "O to 1 Mo (×2)"}, "along_the_path": {"before": {"eV_against_the_top_on_the_structures_mesh": -0.11, "parting_O4–H5_Å": 1.01, "bonded": "O to 2 Mo; C to 1 Mo; O to 1 Mo"}, "top": {"eV_against_the_top_on_the_structures_mesh": 0.0, "parting_O4–H5_Å": 1.2, "bonded": "O to 2 Mo (×2); C to 1 Mo; H to 1 Mo"}, "after": {"eV_against_the_top_on_the_structures_mesh": -1.12, "parting_O4–H5_Å": 2.19, "bonded": "O to 2 Mo (×2); C to 1 Mo; H to 2 Mo"}}, "at_the_top": {"bonds_to_the_slab_Å": {"O1–Mo(s)": [2.12, 2.17], "C2–Mo(s)": [2.13], "O4–Mo(s)": [2.32, 2.38], "H5–Mo(s)": [2.14]}, "own_bonds_Å": {"O1–C2": 1.39, "C2–H3": 1.1, "C2–O4": 1.45, "O4–H5": 1.2}, "bader_charge_e": -1.22, "bader_charges_e": {"O1": -1.09, "C2": 0.67, "H3": 0.04, "O4": -1.06, "H5": 0.21}, "work_function_eV": {"the_layer_alone": 3.82, "with_it": 3.82}, "wavenumbers_cm-1": "1135i 196 215 247 275 375 444 538 759 842 916 1048 1118 1256 2960", "to_the_nearest_spectators_Å": ["O4–H(l) 2.59", "H3–H(l) 2.78"], "structure_Å": "O1 0.00 0.00 1.46; C2 -1.33 0.39 1.30; H3 -1.87 0.43 2.26; O4 -1.48 1.66 0.63; H5 -0.43 2.01 0.15; Mo(s) -0.98 -1.25 -0.02; Mo(s) 1.49 0.19 -0.04; Mo(s) -1.06 0.95 -1.61; Mo(s) -3.08 2.58 -0.78; H(l) -1.47 3.85 2.01; H(l) -4.60 0.81 1.93"}}, "notes": ["Some of the clean face's values are from a cell of another width."], "doubts": ["The barrier to getting through the layer from the gas has no estimate here, and may be what limits this step."], "run_times": ["a search for a fragment's layers with the learned potential PET-MAD (207 atoms): 6,317 s on 16 vCPUs (AMD EPYC).", "anneals by molecular dynamics, and relaxations with a learned potential, and not DFT (123 atoms): 147 s on one shared H100.", "relaxations with a learned potential, and not DFT (123 atoms): 2 s on one shared H100.", "rev-vdW-DF2 relaxation of a slab in our DFT code, 4 runs (123 atoms): 201 to 451 s each on 16 vCPUs (AMD EPYC).", "rev-vdW-DF2 single point on a slab in our DFT code, with a search for lower electronic states, 4 runs (123 to 128 atoms): 87 to 1,463 s each on 16 vCPUs (AMD EPYC, Intel Xeon).", "a search for a fragment's poses with the learned potential PET-MAD (104 atoms): 499 s on 16 vCPUs (Intel Xeon).", "a search for a step's saddles with the learned potential PET-MAD, 2 runs (104 to 128 atoms): 1,235 to 1,308 s each on 16 vCPUs (AMD EPYC, Intel Xeon).", "a search for a fragment's poses among spectators with the learned potential PET-MAD (128 atoms): 425 s on 16 vCPUs (Intel Xeon).", "rev-vdW-DF2 search for a saddle and its ends in our DFT code, with the learned potential PET-MAD choosing the steps (128 atoms): 1,908 s on 16 vCPUs (Intel Xeon).", "r²SCAN+rVV10 single point on a slab in our DFT code, with a search for lower electronic states, 2 runs (123 to 128 atoms): 324 to 399 s each on 16 vCPUs (Intel Xeon).", "optB88-vdW single point on a slab in our DFT code, with a search for lower electronic states, 2 runs (123 to 128 atoms): 77 to 144 s each on 16 vCPUs (AMD EPYC, Intel Xeon).", "RPBE single point on a slab in our DFT code, with a search for lower electronic states, 2 runs (123 to 128 atoms): 43 to 180 s each on 16 vCPUs (AMD EPYC, Intel Xeon).", "rev-vdW-DF2 force constants of an adsorbate by finite differences in our DFT code (128 atoms): 1,673 s on 16 vCPUs (Intel Xeon)."]}